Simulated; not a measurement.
{"formula": "RbSnIO6", "space_group": "P6_322", "property": "lattice thermal conductivity", "of": {"temperature_K": 300}, "method": {"name": "the phonons' Boltzmann equation with three-phonon, four-phonon and isotope scattering, and wave-like tunnelling between branches, on forces from r²SCAN", "program": "The DFT code, phono3py 4.13 and FourPhonon 1.3, with our own scripts for the force constants", "known_error": "In our test of r²SCAN near 300 K on 44 crystals that are bonded in three dimensions, it lay typically 13% above single crystals' measured values and 50% above polycrystals', and one in ten was off by a factor of 2."}, "notes": ["The crystal is taken as perfectly ordered, and any mixing of its elements on one kind of site, as in a solid solution, would usually lower the conductivity, and greatly if their masses differ widely.", "The conductivity is a mean over directions, for the perfect lattice as it is at 0 K, whether or not that survives to this temperature.", "The force constants were fitted to the forces in 78 randomly displaced supercells, with Born charges found by perturbation theory with r²SCAN.", "The strongest bonds set the cubic forces' share, which says little of a loosely held atom.", "The carriers' medians are weighted by the heat that each mode carries, and that of the free path needn't be the product of the other two. These medians follow whichever modes still carry the heat, so more scattering can raise them.", "The carriers' speed along a direction is only its part that way, and the figures that name no direction are of the mean.", "Branches are counted from the lowest at each wavevector.", "The phonons' mesh has 405 wavevectors, and a listed mode's share of the heat is that of all its equivalent wavevectors together. The modes nearest Γ also stand for the longer waves that the mesh misses, so their shares, and those of the lowest frequencies, depend on the mesh.", "Tunnelling between branches is in the conductivity, and is left out of the shares of the heat and of the medians.", "Wavevectors q are in the reciprocal axes of the conventional cell.", "The values leave out spin–orbit coupling.", "The remaining notes are on the crystal's structure and ground state.", "The gap in r²SCAN is typically 20 to 30% too narrow, by our tests."], "caution": "Some of these results are doubtful; see the notes after them.", "values": {"conductivity_W_per_m_K": 4.7, "conductivity_by_axis_W_per_m_K": {"a": 6.5, "b": 6.5, "c": 1.2}, "isotopically_pure_conductivity_W_per_m_K": 4.8, "conductivity_in_100_nm_grains_W_per_m_K": 3.5, "conductivity_by_axis_within_one_100_nm_grain_W_per_m_K": {"a": 4.8, "b": 4.8, "c": 0.88}, "frequency_below_which_heat_is_carried_in_100_nm_grains_cm-1": {"50%": 77, "90%": 234}, "percent_of_heat_by_the_lowest_three_branches_in_100_nm_grains": 25, "lattice_thermal_diffusivity_mm2_per_s": 2.6, "isochoric_heat_capacity_MJ_per_m3_K": 1.8, "heat_carriers": {"median_free_path_nm": 21, "median_speed_km_per_s": 2.4, "median_lifetime_ps": 10, "percent_of_heat_capacity_that_carries_half_the_heat": 2.7}, "heat_carriers_along_the_best_direction": {"median_speed_km_per_s": 2.2, "median_lifetime_ps": 10, "percent_of_heat_capacity_that_carries_half_the_heat": 1.5}, "heat_carriers_along_the_worst_direction": {"median_speed_km_per_s": 1.3, "median_lifetime_ps": 13, "percent_of_heat_capacity_that_carries_half_the_heat": 0.5}, "frequency_below_which_heat_is_carried_cm-1": {"50%": 58, "90%": 205}, "percent_of_heat_by_frequency_cm-1": {"0 to 50": 35, "50 to 100": 39, "100 to 150": 10, "150 to 200": 6, "200 to 250": 4, "250 to 300": 4, "over 300": 2}, "percent_of_heat_by_branch": {"1": 6, "2": 15, "3": 7, "4": 19, "5": 5, "6": 9, "7 to 54": 37}, "modes_that_carry_the_most_heat": [{"branch": 4, "at": "q = (1/9, 0, 0)", "equivalent_wavevectors": 6, "frequency_cm-1": 46, "speed_km_per_s": 5.1, "lifetime_ps": 29, "percent_of_heat": 6.7}, {"branch": 2, "at": "q = (1/9, 0, 0)", "equivalent_wavevectors": 6, "frequency_cm-1": 22, "speed_km_per_s": 2.5, "lifetime_ps": 110, "percent_of_heat": 6.1}, {"branch": 4, "at": "q = (1/9, 0, 1/5)", "equivalent_wavevectors": 12, "frequency_cm-1": 47, "speed_km_per_s": 4.9, "lifetime_ps": 17, "percent_of_heat": 5.7}, {"branch": 5, "at": "q = (1/9, 0, 2/5)", "equivalent_wavevectors": 12, "frequency_cm-1": 50, "speed_km_per_s": 4.4, "lifetime_ps": 11, "percent_of_heat": 2.3}, {"branch": 6, "at": "q = (1/9, 0, 0)", "equivalent_wavevectors": 6, "frequency_cm-1": 57, "speed_km_per_s": 4.5, "lifetime_ps": 22, "percent_of_heat": 2.3}, {"branch": 2, "at": "q = (1/9, 0, 1/5)", "equivalent_wavevectors": 12, "frequency_cm-1": 24, "speed_km_per_s": 2.4, "lifetime_ps": 26, "percent_of_heat": 2.1}, {"branch": 6, "at": "q = (1/9, 0, 1/5)", "equivalent_wavevectors": 12, "frequency_cm-1": 58, "speed_km_per_s": 3.5, "lifetime_ps": 14, "percent_of_heat": 1.7}, {"branch": 6, "at": "q = (1/9, 0, 2/5)", "equivalent_wavevectors": 12, "frequency_cm-1": 55, "speed_km_per_s": 3.8, "lifetime_ps": 11, "percent_of_heat": 1.5}], "heat_capacity_weighted_anharmonic_linewidth_percent_of_frequency": 1.3, "cubic_forces_at_classical_thermal_displacements_percent_of_harmonic": 13, "four_phonon_percent_of_heat_carrying_phonons_scattering": 9, "tunnelling_percent_of_conductivity": 3}, "structure": {"cell": {"a": 5.306, "c": 12.652}, "sites": [["Rb", "2a", 0, 0, 0], ["Sn", "2c", "1/3", "2/3", 0.25], ["I", "2d", "1/3", "2/3", 0.75], ["O", "12i", 0.0254, 0.3944, 0.8364]], "relaxed_in": "r²SCAN", "starting_structure": "a calculated one from the Materials Project"}, "ground_state": {"method": "r²SCAN", "program": "dft", "energy_above_hull_meV_per_atom": 38, "magnetic_order": "none"}, "notes_on_the_results": {"notes": ["The conductivity would be 13% higher without four-phonon scattering, and 2% lower in the relaxation-time approximation.", "Our own correction for the longest sound waves, which phono3py's mesh samples poorly, gives 10% of the conductivity.", "The grains' walls are taken to scatter every phonon. The conductivity in grains includes 0.15 W/(m K) of tunnelling, which was calculated again with the walls' scattering added to the modes' widths. The values by axis within one grain include tunnelling.", "Tunnelling isn't calculated again for the mean values without four-phonon scattering and with one isotope of each element, but is held at 0.15 W/(m K).", "By the fitted force constants, the lowest optical mode at Γ is 33 cm⁻¹, moving the atoms mostly perpendicular to c, with 37% of its kinetic energy on I, 35% on Sn and 28% on O; and the lowest mode of the waves that double the cell, at A, is 21 cm⁻¹, moving the atoms mostly perpendicular to c, with 32% of its kinetic energy on I, 29% on Sn, 24% on O and 14% on Rb. Under 40 cm⁻¹ the fit can be off by tens of cm⁻¹, and can hide a weak instability. A mode can be low because its atoms are heavy, so these shares needn't show which atom is held most loosely.", "A separate calculation of its harmonic spectrum, by frozen waves, found no imaginary mode at its own wavevectors."]}, "run_times": {"this_property": ["Drawing of randomly displaced supercells: 2 s on 4 vCPUs (AMD EPYC).", "r²SCAN single point, 66 runs: from 7 s (90 atoms, 2 k-points) to 20 s (90 atoms, 2×2×2 k-mesh) on 16 vCPUs, summing to 12 min.", "r²SCAN single point, 16 runs (54 atoms): from 12 s (3 k-points) to 24 s (4 k-points) on 4 vCPUs (AMD EPYC), summing to 4.8 min.", "r²SCAN DFPT permittivity and Born charges with their ground state (18 atoms, 50 k-points, further k-points of its own for the field's response): 33 s on 4 vCPUs (Intel Xeon 6975P-C).", "phono3py and FourPhonon, phonon Boltzmann transport with three-phonon scattering and randomly sampled four-phonon processes, after a fit of force constants to given forces (18 atoms, 405 three-phonon q-points): 3.2 min on 16 vCPUs (AMD EPYC).", "Together these used 4.4 vCPU-hours."]}}